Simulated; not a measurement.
{"formula": "Cu2(OH)3Cl", "space_group": "P2_1/m", "property": "electronic permittivity and Born charges", "method": {"name": "HSE06 perturbation theory, with the ions held, on the structure from r²SCAN+rVV10, in its magnetic order", "program": "dft", "known_error": "In our tests of HSE06 on 15 magnetic insulators, beside four in which it gave no value or didn't finish, the electronic permittivity was typically 6% from the measured one, and no crystal's mean error was much over 10%, except in two compounds of Eu, whose values were 20 and 51% too high, but no tested crystal was molecular or hydrogen-bonded or was made of layers or chains."}, "notes": ["The indices and the reflectance, at normal incidence, hold well below the gap and above the vibrations, and the polarisability is by Clausius and Mossotti's relation. A single permittivity is a mean over directions, and the single index and the reflectance follow from the mean electronic permittivity. The principal indices are listed lowest first, and the birefringence is their spread.", "Tensors have x along a and y in the plane of a and b, and a Born tensor is that of the atom at its site's listed position, with a row for each direction of the field. An element's sites are numbered in the structure's order.", "The structure's stability wasn't tested in HSE06.", "The remaining notes are on the crystal's structure and ground state.", "A real form can lie above another if it is made at high pressure or temperature. DFT can also misrank two forms, as r²SCAN puts rutile above anatase, and hcp Co above bcc.", "Without a U, the gap in r²SCAN+rVV10 of a compound with moments on an open d shell can be several times too narrow.", "r²SCAN+rVV10 can choose the wrong magnetic order, or give one to a crystal that really has none."], "caution": "Some of these results are doubtful; see the notes after them.", "values": {"electronic_permittivity": 3.22, "refractive_index": 1.79, "principal_refractive_indices": [1.773, 1.781, 1.828], "birefringence": 0.055, "reflectance_below_the_gap": 0.081, "electronic_polarisability_Å3_per_formula_unit": 9.76, "electronic_permittivity_tensor": [[3.15, 0, 0.01], [0, 3.34, 0], [0.01, 0, 3.16]], "born_charges_e": [{"site": "Cu1", "mean": 1.93, "tensor": [[2.06, -0.08, -0.2], [0.01, 2.0, 0.33], [0.03, 0.04, 1.73]]}, {"site": "Cu2", "mean": 2.05, "tensor": [[2.13, 0, 0.11], [0, 2.47, 0], [-0.02, 0, 1.55]]}, {"site": "O1", "mean": -1.37, "tensor": [[-1.13, 0, 0.08], [0, -1.67, 0], [0.08, 0, -1.29]]}, {"site": "O2", "mean": -1.41, "tensor": [[-1.48, 0.01, -0.04], [0.02, -1.41, 0.18], [-0.03, 0.03, -1.33]]}, {"site": "H1", "mean": 0.47, "tensor": [[0.43, 0, -0.19], [0, 0.3, 0], [-0.27, 0, 0.67]]}, {"site": "H2", "mean": 0.53, "tensor": [[0.28, -0.05, 0.12], [-0.05, 0.39, -0.32], [0.1, -0.33, 0.91]]}, {"site": "Cl", "mean": -1.33, "tensor": [[-1.09, 0, 0.03], [0, -1.08, 0], [0.05, 0, -1.81]]}]}, "measured": ["Measured: refractive index 1.775 (at 589 nm, least principal value).", "Measured: refractive index 1.846 (at 589 nm, greatest principal value).", "Measured on Cu2Cl(OH)3 (atacamite, Pnma): size of the birefringence 0.05 (at 589 nm).", "Measured on Cu2(OH)3Cl (atacamite, Pnma): size of the birefringence 0.049 (at 589 nm, gamma minus alpha)."], "structure": {"cell": {"a": 5.606, "b": 6.053, "c": 5.674, "beta": 93.36}, "sites": [["Cu", "2a", 0, 0, 0], ["Cu", "2e", 0.5026, 0.25, 0.9866], ["O", "2e", 0.1241, 0.25, 0.1735], ["O", "4f", 0.3157, 0.5056, 0.8572], ["H", "2e", 0.0692, 0.25, 0.3329], ["H", "4f", 0.3001, 0.5314, 0.6868], ["Cl", "2e", 0.7897, 0.25, 0.6235]], "relaxed_in": "r²SCAN+rVV10", "starting_structure": "a measured one from the Crystallography Open Database"}, "ground_state": {"method": "r²SCAN+rVV10", "program": "dft", "energy_above_hull_meV_per_atom": 6, "magnetic_order": "antiferromagnetic"}, "notes_on_the_results": {"notes": ["Light that passes straight through the layers has indices of 1.776 and 1.828, which differ by 0.053.", "Where the gap without exact exchange is narrow or closed, as it is here, HSE06's electronic permittivity can be far off.", "The remaining notes are on the crystal's structure and ground state.", "The crystal lies 6 meV per atom above another structure of this formula, one from the Materials Project in space group P2_1/c."]}, "run_times": {"this_property": ["HSE06 single point (36 atoms, 24 k-points, spin-polarised): 45 s on 16 vCPUs (AMD EPYC).", "HSE06 DFPT permittivity and Born charges with their ground state (36 atoms, 24 k-points, further k-points of its own for the field's response, spin-polarised): 7.5 min on 32 vCPUs (AMD EPYC).", "Together these used 4.2 vCPU-hours."]}}